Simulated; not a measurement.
{"formula": "Y3Sc2Al3O12", "space_group": "Ia-3d", "property": "relaxed structure and ground state", "method": {"name": "LAK", "program": "VASP 6.6.1", "in_general": "The crystal is relaxed with density functional theory in VASP, a plane-wave PAW code, using LAK, a meta-GGA functional, with spin. DFT starts from a learned potential's guess (PET-MAD or PET-OMat) where that lies near the starting structure, and from the starting structure too where the guess goes far. A few collinear magnetic orders are tried wherever a moment survives, and the relaxation keeps the starting symmetry unless such an order lowers it. All this is at 0 K, for perfectly ordered crystals, without zero-point energy, spin–orbit coupling, a Hubbard U or long-range dispersion forces. VASP gives the energies, forces and stresses, and our own optimiser moves the atoms and the cell, with the stress corrected for the finite cutoff."}, "structure": {"cell": {"a": 12.418}, "sites": [["Y", "24c", 0.125, 0, 0.25], ["Sc", "16a", 0, 0, 0], ["Al", "24d", 0.375, 0, 0.25], ["O", "96h", 0.0318, 0.0562, 0.657]], "relaxed_in": "LAK", "starting_structure": "a calculated one from the Materials Project", "before_relaxation": {"space_group": "Ia-3d", "cell": {"a": 12.447}, "sites": [["Y", "24c", 0.125, 0, 0.25], ["Sc", "16a", 0, 0, 0], ["Al", "24d", 0.375, 0, 0.25], ["O", "96h", 0.0313, 0.0565, 0.6568]]}}, "values": {"volume_Å3_per_atom": 11.97, "density_g_per_cm3": 4.37, "formation_energy_eV_per_atom": -3.7, "band_gap_eV": 4.97, "least_direct_gap_eV": 4.97, "magnetic_order": "none"}, "notes_on_the_results": {"notes": ["Relaxed Y₃Sc₂Al₃O₁₂: space group Ia-3d, 80 atoms in the primitive cell, 11.97 Å³ per atom, 4.37 g/cm³", "Neighbours: Y has 8 O (4 at 2.37 and 4 at 2.47 Å). Sc has 6 O at 2.11 Å [ScO₆ octahedron, angles 86 to 94°]. Al has 4 O at 1.78 Å [AlO₄ tetrahedron, angles 99 to 115°]. O has 1 Al at 1.78 Å, 1 Sc at 2.11 Å (Al–O–Sc 126°) and 2 Y at 2.37 and 2.47 Å. The shortest Y–Al distance is 3.10 Å, Y–Sc 3.47 Å, Sc–Al 3.47 Å, Y–Y 3.80 Å and Al–Al 3.80 Å.", "Formation energy: −3.700 eV per atom, from hcp Y (space group P6_3/mmc, ferromagnetic in LAK, unlike the real metal), hcp Sc (space group P6_3/mmc, ferromagnetic in LAK, unlike the real metal), fcc Al (space group Fm-3m) and O₂ molecules.", "Magnetism: no moments survive from a start with parallel spins.", "Band gap (LAK): 4.97 eV, direct, at Γ."]}, "run_times": {"this_calculation": ["The learned potential PET-MAD, first guess at the structure, which DFT may not use (80 atoms): 20 s on 4 vCPUs (AMD EPYC).", "VASP, LAK single point, 2 runs (80 atoms): 15 min (3×3×3 k-mesh) and 23 min (2×2×2 k-mesh, spin-polarised, light settings) on 16 vCPUs (AMD EPYC).", "The learned potential PET-OMat, finite-difference Hessian to precondition DFT's relaxation (80 atoms): 17 s on 4 vCPUs (AMD EPYC).", "VASP, LAK relaxation (80 atoms, 2×2×2 k-mesh, 3 steps): 35 min on 16 vCPUs (AMD EPYC).", "VASP, LAK single point with band energies (80 atoms, 3×3×3 k-mesh, bands at 10 k-points): 60 min on 16 vCPUs (AMD EPYC).", "Together these used 35 vCPU-hours."]}}